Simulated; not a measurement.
{"formula": "ZnS2", "space_group": "Pa-3", "property": "relaxed structure and ground state", "method": {"name": "optB86b-vdW", "program": "VASP 6.6.1", "in_general": "The crystal is relaxed with density functional theory in VASP, a plane-wave PAW code, using optB86b-vdW, a nonlocal van der Waals functional, with spin. DFT starts from a learned potential's guess (PET-MAD or PET-OMat) where that lies near the starting structure, and from the starting structure too where the guess goes far. A few collinear magnetic orders are tried wherever a moment survives, and the relaxation keeps the starting symmetry unless such an order lowers it. All this is at 0 K, for perfectly ordered crystals, without zero-point energy, spin–orbit coupling or a Hubbard U. VASP gives the energies, forces and stresses, and our own optimiser moves the atoms and the cell, with the stress corrected for the finite cutoff."}, "values": {"volume_Å3_per_atom": 17.55, "density_g_per_cm3": 4.08, "formation_energy_eV_per_atom": -0.463, "band_gap_eV": 1.39, "least_direct_gap_eV": 1.64, "magnetic_order": "none"}, "structure": {"cell": {"a": 5.95}, "sites": [["Zn", "4a", 0, 0, 0], ["S", "8c", 0.3985, 0.3985, 0.3985]], "relaxed_in": "optB86b-vdW", "starting_structure": "a calculated one from the Materials Project", "before_relaxation": {"space_group": "Pa-3", "cell": {"a": 5.945}, "sites": [["Zn", "4a", 0, 0, 0], ["S", "8c", 0.3998, 0.3998, 0.3998]]}}, "notes_on_the_results": {"notes": ["Relaxed ZnS₂: space group Pa-3, 12 atoms in the primitive cell, 17.55 Å³ per atom, 4.08 g/cm³", "Neighbours: Zn has 6 S at 2.52 Å [ZnS₆ octahedron, angles 87 to 93°]. S has 1 S at 2.09 Å and 3 Zn at 2.52 Å.", "Formation energy: −0.463 eV per atom, from hcp Zn (space group P6_3/mmc) and orthorhombic S₈ (space group Fddd).", "Magnetism: no moments survive from a start with parallel spins.", "Band gap (optB86b-vdW): 1.39 eV, indirect, from Γ to a point near k = (0.23, 0.23, 0.23). The least direct gap is 1.64 eV, at Γ. Here k is in the reciprocal axes of the conventional cell."]}, "run_times": {"this_calculation": ["VASP, optB86b-vdW single point, 2 runs (12 atoms): 30 s (3×3×3 k-mesh, spin-polarised, light settings) and 43 s (5×5×5 k-mesh) on 16 vCPUs.", "The learned potential PET-OMat, finite-difference Hessian to precondition DFT's relaxation (12 atoms): 11 s on 4 vCPUs (AMD EPYC).", "VASP, optB86b-vdW relaxation (12 atoms, 3×3×3 k-mesh, 3 steps): 70 s on 16 vCPUs (Intel Xeon).", "VASP, optB86b-vdW single point with band energies (12 atoms, 54 k-points, bands at 41 k-points): 70 s on 16 vCPUs (Intel Xeon).", "Together these used 58 vCPU-minutes."]}}